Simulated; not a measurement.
{"formula": "KLiWO4·H2O", "space_group": "Pbca", "property": "vacancy", "of": {"defect": "W vacancy", "charge": 0}, "method": {"name": "r²SCAN supercell, relaxed in a fixed cell", "program": "dft", "known_error": "In 25 pure metals the vacancy's energy was 0.3 eV from the measured one on average and up to 1.1 eV off, and five vacancies other than O's in compounds with a gap were 0.2 to 1.1 eV too low; no alloy or metallic compound was checked, and of magnetic compounds only two oxides, whose O vacancies were 0.3 and 0.9 eV too high."}, "notes": ["It is in a supercell of 160 atoms that repeats every 13.1 Å.", "In the compound the chemical potential of W is at most its element's, and wherever it is lower, the vacancy costs less by as much.", "Only the neutral defect was calculated, though in a crystal with a gap a charged one may cost less.", "The values leave out spin–orbit coupling.", "The remaining notes are on the crystal's structure and ground state.", "In a wide-gap oxide of Ti, V, Nb, Ta, Mo or W, the gap in r²SCAN is typically 0 to 15% below the measured edge of absorption, by our tests."], "caution": "Some of these results are doubtful; see the notes after them.", "structure": {"cell": {"a": 7.691, "b": 12.837, "c": 10.628}, "sites": [["K", "8c", 0.1883, 0.1332, 0.197], ["Li", "8c", 0.0132, 0.1768, 0.9317], ["W", "8c", 0.0631, 0.6235, 0.87], ["O", "8c", 0.0334, 0.0031, 0.6669], ["O", "8c", 0.0666, 0.1945, 0.5191], ["O", "8c", 0.0809, 0.7012, 0.7316], ["O", "8c", 0.1384, 0.6056, 0.4462], ["O", "8c", 0.2251, 0.1007, 0.934], ["H", "8c", 0.1597, 0.5302, 0.4431], ["H", "8c", 0.2514, 0.6357, 0.4723]], "relaxed_in": "r²SCAN", "starting_structure": "a measured one from the Crystallography Open Database"}, "values": {"formation_energy_with_its_atom_put_in_its_element_eV": 12.48, "element_as": "bcc W (space group Im-3m)", "change_of_net_moment_muB": 0.0}, "ground_state": {"method": "r²SCAN", "program": "dft", "energy_above_hull_meV_per_atom": 0, "magnetic_order": "none"}, "notes_on_the_results": {"notes": ["With no atom moved, it would take 24.02 eV in a run without spin, and perhaps far less with spin.", "Relaxing moves the nearest atoms: 4 O by 0.11 to 0.53 Å inwards. That counts only the distance from the site, and the whole move is up to 2.60 Å. The distances that shorten by 0.4 Å or more, to under 3.6 Å, are 2 O–O from 2.89 to 1.34 Å, 1 K–O from 5.56 to 3.12 Å, 1 Li–O from 4.70 to 2.53 Å, 1 O–W from 5.30 to 3.10 Å, 1 Li–O from 3.59 to 2.81 Å, 1 O–O from 2.90 to 1.94 Å and 10 more, which may include new bonds. Further out, 1 O and 1 H move by 0.6 to 0.7 Å.", "The crystal's gap in r²SCAN is 5.74 eV, and the vacancy leaves 2.0 electrons in it, about 1.5 eV above the valence band, and 2.0 electrons in it, about 2.1 eV above the valence band, and 2.0 electrons in it, about 2.9 eV above the valence band, and 2.0 empty states in it, about 4.1 eV above the valence band.", "A learned potential (PET-OMat) gave DFT its first guess. It also pushed the atoms around this vacancy to look for other minima, and the lowest that it reached in that way led DFT to the form that counts. Such a search can miss a still lower one. From the undistorted crystal, DFT reached the same energy. Ten further starting structures for DFT had a new bond or two between the vacancy's anions, or one anion moved into the empty site. Those gave no clearly lower form. Also relaxed: the same site from a starting structure with bonded anions, 0.10 eV higher (its largest move is O's 2.74 Å, its shortest new contact is O–O at 1.33 Å and its highest filled level lies about 3.1 eV above the valence band); the same site from a starting structure with bonded anions, 0.34 eV higher (its largest move is O's 2.03 Å, its shortest new contact is O–O at 1.32 Å and its highest filled level lies about 2.7 eV above the valence band); the same site from its first guess, 0.61 eV higher (its largest move is O's 1.91 Å, its shortest new contact is H–O at 0.97 Å and its highest filled level lies about 1.2 eV above the valence band); the same site from a starting structure with an anion in the empty site, 0.74 eV higher; the same site from a starting structure with bonded anions, 0.98 eV higher; the same site from a starting structure with an anion in the empty site, 1.00 eV higher; the same site from a starting structure with an anion in the empty site, 1.12 eV higher."]}, "run_times": {"this_property": ["Choice of a supercell: 1 s on 16 vCPUs (Intel Xeon).", "The learned potential PET-OMat, relaxations of a supercell with a vacancy (159 atoms, 1 defect position): 13 min on 16 vCPUs (AMD EPYC).", "r²SCAN relaxation in a fixed cell, 15 runs (4 k-points): from 64 s (160 atoms, 7 steps) to 7.4 min (159 atoms, spin-polarised, 21 steps) on 16 vCPUs (AMD EPYC), summing to 39 min.", "r²SCAN single point, 31 runs: from 14 s (80 atoms, 16 k-points) to 2.9 min (159 atoms, 4 k-points, spin-polarised) on 16 vCPUs, summing to 42 min.", "Together these used 25 vCPU-hours.", "Its runs, timed or not, include those on the perfect crystal, but not any shared ones behind its element's energy."]}}